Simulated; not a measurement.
{"formula": "Ba3Zn3(TeO6)(PO4)2", "space_group": "P321", "property": "Seebeck coefficient against doping and temperature", "of": {"carriers": "electrons"}, "method": {"name": "Boltzmann equation at a constant relaxation time, on r²SCAN's bands with spin–orbit coupling", "program": "The DFT code and BoltzTraP2 26.3.1"}, "notes": ["BoltzTraP2 interpolated the bands from 47 k-points that symmetry leaves distinct, and misses further points near the edges by about 3 meV.", "Each mass is that of one parabolic band with as many electrons and the same conductivity or Seebeck coefficient.", "The values without an axis are for grains of all orientations side by side.", "While one sign of carrier conducts, the coefficient depends on how the relaxation time changes with energy, and not on its length. The second set of values has scattering in proportion to the density of states, which in doped crystals missed measurements by more, nearly always falling short, and sometimes had the wrong sign.", "The highest power factor is sought among the dopings of 10¹⁷ to 10²¹ per cm³ that give the coefficient the carriers' own sign, and leave the Fermi level within 0.5 eV of the gap.", "Doping only moves the Fermi level in the static crystal's bands, which is crude at 10²¹ per cm³. Phonon drag and polarons are left out, and whether the crystal can be so doped or so heated isn't calculated.", "The remaining notes are on the crystal's structure and ground state.", "The gap in r²SCAN is typically 20 to 30% too narrow, by our tests."], "caution": "Some of these results are doubtful; see the notes after them.", "structure": {"cell": {"a": 8.486, "c": 5.294}, "sites": [["Ba", "3e", 0.438, 0, 0], ["Zn", "3f", 0.7657, 0, 0.5], ["P", "2d", "1/3", "2/3", 0.535], ["Te", "1a", 0, 0, 0], ["O", "2d", "1/3", "2/3", 0.2463], ["O", "6g", 0.0982, 0.2164, 0.207], ["O", "6g", 0.1879, 0.7069, 0.645]], "relaxed_in": "r²SCAN", "starting_structure": "a measured one from the Crystallography Open Database"}, "values": {"net_doping_per_cm3": [1e+18, 1e+19, 1e+20, 1e+21], "seebeck_coefficient_microvolt_per_K": {"300 K": [-410, -219, -72, null], "600 K": [-501, -306, -130, null], "900 K": [-555, -358, -172, -35]}, "seebeck_coefficient_with_scattering_by_density_of_states_microvolt_per_K": {"300 K": [-358, -172, -43, null], "600 K": [-447, -253, -85, null], "900 K": [-498, -301, -119, 20]}, "seebeck_coefficient_by_axis_microvolt_per_K": {"a": {"300 K": [-410, -218, -72, null], "600 K": [-500, -305, -129, null], "900 K": [-553, -356, -170, -19]}, "c": {"300 K": [-411, -219, -73, null], "600 K": [-503, -307, -132, null], "900 K": [-559, -362, -178, -60]}}, "conductivity_over_relaxation_time_1e18_per_ohm_m_s": {"300 K": [0.052, 0.51, 4.7, null], "600 K": [0.049, 0.48, 4.5, null], "900 K": [0.045, 0.45, 4.2, 24]}, "conductivity_over_relaxation_time_by_axis_1e18_per_ohm_m_s": {"a": {"300 K": [0.053, 0.52, 4.8, null], "600 K": [0.049, 0.49, 4.6, null], "900 K": [0.045, 0.45, 4.2, 22]}, "c": {"300 K": [0.05, 0.5, 4.6, null], "600 K": [0.047, 0.47, 4.4, null], "900 K": [0.044, 0.44, 4.2, 29]}}, "fermi_level_above_the_conduction_band_bottom_eV": {"300 K": [-0.06, 0.01, 0.14, null], "600 K": [-0.17, -0.05, 0.12, null], "900 K": [-0.31, -0.13, 0.09, 0.49]}, "conductivity_mass_in_electron_masses": {"300 K": [0.54, 0.55, 0.59, null], "600 K": [0.58, 0.58, 0.62, null], "900 K": [0.63, 0.63, 0.67, 1.2]}, "seebeck_mass_in_electron_masses": {"300 K": [0.52, 0.52, 0.54, null], "600 K": [0.53, 0.53, 0.54, null], "900 K": [0.54, 0.54, 0.54, 0.39]}, "highest_power_factor_over_relaxation_time_1e10_W_per_m_K2_s": {"300 K": 2.9, "600 K": 7.7, "900 K": 13}, "doping_at_that_power_factor_per_cm3": {"300 K": 3e+19, "600 K": 9e+19, "900 K": 1e+20}, "seebeck_coefficient_at_that_power_factor_microvolt_per_K": {"300 K": -138, "600 K": -140, "900 K": -153}, "gap_of_these_bands_eV": 3.74}, "ground_state": {"method": "r²SCAN", "program": "dft", "energy_above_hull_meV_per_atom": 0, "magnetic_order": "none"}, "notes_on_the_results": {"notes": ["The bands have a gap of 3.74 eV, against a gap of 3.74 eV without spin–orbit coupling.", "Within 0.3 eV of their bottom, the conduction bands have minima at Γ (one valley).", "A null Seebeck coefficient at one doping is where the Fermi level would lie over 0.5 eV beyond the gap, which wasn't calculated."], "on_the_method": {"known_error": "In our only tests with gaps over 1 eV in r²SCAN, on three oxides and TiCoSb, whose gaps reach 2.2 eV, it fell short of all 14 measured coefficients, typically by a third."}}, "run_times": {"this_property": ["r²SCAN+SOC single point with band energies, 3 runs (23 atoms, 36 k-points): from 27 s (bands at 3 k-points) to 3.3 min (bands at 60 k-points) on 16 vCPUs, summing to 4.5 min.", "BoltzTraP2, band interpolation and Boltzmann transport (23 atoms, 26 bands, 47 irreducible k-points): 5 s on 4 vCPUs (AMD EPYC).", "BoltzTraP2, band interpolation and search for valleys (23 atoms, 26 bands, 47 irreducible k-points): 2 s on 4 vCPUs (AMD EPYC).", "Together these used 73 vCPU-minutes."]}}